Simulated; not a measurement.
{"fragment": "AlCl", "formula": "AlCl", "face": "IrAl(110)", "about": "Part of a network of reactions for the thermal atomic layer deposition of IrAl on itself. The slab was cut from the crystal at rev-vdW-DF2's lattice (a = 3.006 Å), and is 6.5 Å thick, with its lowest 50% of atoms held and Al and Ir outermost. In rev-vdW-DF2 it had the lowest surface energy, by only 1 to 3%, of 8 endings of 5 low-index faces that aren't polar, each in its smallest cell, at chemical potentials midway between those of the film's equilibria with its two neighbouring solids. In rev-vdW-DF2's tests of this slab with Cl, CO and an adatom, a finer k-mesh than the energies' moved an energy of adsorption by up to 0.04 eV (2.2%), a wider cell (where the site was the same) by 0.02 eV (1.0%), and more held layers by 0.08 eV (4.1%), where the percentages are of those energies' mean size.", "method": "Plane-wave PAW DFT. rev-vdW-DF2 made the structures and vibrations, from starts that learned potentials proposed, and r²SCAN+rVV10, optB88-vdW and RPBE are single points on those structures. optB88-vdW is close kin to rev-vdW-DF2, so their agreement shows little, and RPBE has no dispersion, so it binds large fragments too weakly. A star marks what is adsorbed. Each fragment is alone in its cell on a clean face, where a film that grows is crowded and rough. Energies are electronic, with no zero-point energy unless they say so. The slab is Al32Ir32, with its lowest 32 atoms held, in a cell of 1.02 nm² by 25 Å, with a dipole correction. Its k-mesh is 2×2 shifted for structures and 3×3 for energies, which are extrapolated from a Gaussian smearing of 0.2 eV. Each energy had a search for lower electronic states. rev-vdW-DF2's also tested for a magnet, and the other methods have spin only where it found one. Free molecules and solids were relaxed in rev-vdW-DF2 too, in cells and meshes of their own, and each method has one cutoff for them and the slab. Atoms count as bonded within 1.22 times the sum of their covalent radii plus 0.1 Å, and hollows of different stacking aren't told apart. Wavenumbers are with the slab held still, so by the reduced mass the stretch of a bond to one of its atoms is too low, by up to about half where that atom is much the lighter.", "search": "The learned potential PET-MAD relaxed 40 starts, which were made by docking it at random sites. It then tried 16 changes to the lowest. Another learned potential relaxed 48 more starts. DFT relaxed 2 of the proposed structures.", "known_errors": ["Against 9 binding energies of H, O and small molecules on Ru, Rh and Ir, derived from measurements, the mean absolute error was 0.33 eV (29% of the mean size) in rev-vdW-DF2, 0.49 (43%) in r²SCAN+rVV10, 0.33 (29%) in optB88-vdW and 0.29 (25%) in RPBE. In rev-vdW-DF2, all of them were too strong. RPBE's error is mostly that of NH₃ and two alkanes, which it binds too weakly or not at all. In rev-vdW-DF2, 7 differences between them of over 0.2 eV (0.61 on average) were 25% off, and 100% had the right sign. So rev-vdW-DF2 missed our pass mark (0.2 eV and 25%, with differences under 50% off and 85% right in sign). Trends between faces are barely tested. No measured case had a halogen, a precursor or a large ligand, or was on Mo or a compound.", "In all 26 whole reactions that were checked against tabulated enthalpies (of metal halides, carbonyls and RuO₄), all four methods put the way from the gaseous precursor to the film too far uphill, by a mean 1.6 to 1.9 eV a molecule (47% to 57% of the mean size). Their spread doesn't show this error, and how it's shared among the steps is unknown.", "A random 75 early fragments were searched again, about three times as hard and from another seed. In rev-vdW-DF2 that found a state over 0.1 eV lower (3% of a mean formation energy) in 6 of them, by at most 0.8 eV. The larger ones among them had had about 50 to 65 starts on PET-MAD, where later ones have 112."], "first_starts_that_became_something_else_on_PET-MAD": {"Al* + Cl*": 3}, "adsorption_energy_eV": {"reaction": "AlCl(g) → AlCl*", "rev-vdW-DF2": -3.32, "r²SCAN+rVV10": -3.93, "optB88-vdW": -3.25, "RPBE": -2.98, "range": "0.95 eV, 28% of their mean size (0.68 eV without RPBE)", "signs": "agree"}, "formation_energy_eV": {"reaction": "Al(solid) + HCl(g) → AlCl* + 0.5 H2(g)", "rev-vdW-DF2": -2.94, "r²SCAN+rVV10": -3.16, "optB88-vdW": -3.05, "RPBE": -2.64, "range": "0.52 eV, 18% of their mean size (0.22 eV without RPBE)", "signs": "agree"}, "desorption": {"about": "Whole, by detailed balance with an ideal gas, assuming that every collision sticks with no barrier, on 15 sites a nm². It may react sooner. The adsorbate's atoms vibrate harmonically on a rigid slab, with imaginary modes and those under 50 cm⁻¹ raised to that, which understates the entropy of what is loosely bound.", "°C": [200, 300, 400], "rev-vdW-DF2_zero_point_change_on_adsorbing_eV": 0.05, "free_energy_of_adsorption_at_10_Pa_eV": {"rev-vdW-DF2": [-2.12, -1.89, -1.65], "r²SCAN+rVV10": [-2.73, -2.49, -2.26], "optB88-vdW": [-2.05, -1.81, -1.57], "RPBE": [-1.78, -1.54, -1.31]}, "log10_rate_constant_per_s": {"rev-vdW-DF2": [-18.6, -12.6, -8.4], "r²SCAN+rVV10": [-25.1, -17.9, -13.0], "optB88-vdW": [-17.8, -11.9, -7.8], "RPBE": [-15.0, -9.6, -5.9], "range": [10.1, 8.3, 7.1], "range_without_RPBE": [7.3, 6.0, 5.2]}}, "in_rev-vdW-DF2": {"bonded": "Al to 2 Al and 2 Ir", "bonds_to_the_slab_Å": {"Al1–Ir(s)": [2.45, 2.45], "Al1–Al(s)": [2.89, 2.89]}, "own_bonds_Å": {"Al1–Cl2": 2.1}, "bader_charge_e": 1.12, "bader_charges_e": {"Al1": 1.92, "Cl2": -0.8}, "work_function_eV": {"clean": 5.22, "with_it": 5.47}, "d_band_centre_of_the_bonded_atoms_when_clean_eV": -1.69, "largest_move_of_a_slab_atom_Å": 0.13, "wavenumbers_cm-1": "37 56 170 198 201 575", "structure_Å": "Al1 0.00 0.00 1.78; Cl2 0.00 -0.01 3.88; Al(s) -1.80 1.27 -0.10; Al(s) 1.80 -1.27 -0.10; Ir(s) 0.86 1.22 -0.16; Ir(s) -0.86 -1.22 -0.16"}, "run_times": ["a search for a fragment's poses with the learned potential PET-MAD (66 atoms): 222 s on 16 vCPUs (Intel Xeon).", "relaxations with a learned potential, and not DFT (66 atoms): 7 s on one shared H100.", "rev-vdW-DF2 relaxation of a slab, 3 runs (64 to 66 atoms): 18 to 556 s each on 16 vCPUs (AMD EPYC, Intel Xeon).", "rev-vdW-DF2 single point on a slab, with a search for lower electronic states, 3 runs (64 to 66 atoms): 13 to 745 s each on 16 vCPUs (AMD EPYC, Intel Xeon).", "r²SCAN+rVV10 single point on a slab, with a search for lower electronic states, 2 runs (64 to 66 atoms): 79 to 310 s each on 16 vCPUs (AMD EPYC, Intel Xeon).", "optB88-vdW single point on a slab, with a search for lower electronic states, 2 runs (64 to 66 atoms): 30 to 125 s each on 16 vCPUs (AMD EPYC, Intel Xeon).", "RPBE single point on a slab, with a search for lower electronic states, 2 runs (64 to 66 atoms): 19 to 24 s each on 16 vCPUs (AMD EPYC).", "rev-vdW-DF2 force constants of an adsorbate by finite differences in the DFT code (66 atoms): 194 s on 16 vCPUs (Intel Xeon)."]}